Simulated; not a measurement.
{"series": "HfO2 with n La on cation sites and n Nb on cation sites, in a cell of 32 formula units, stress-free", "what_changes": "the number n", "about": "These values are gathered from the members' own records, and the series may have further members that aren't given here. A pair of members is compared in the methods that have both. The methods disagree on it if two put it in opposite orders, each by more than any stated margin, and it's otherwise too close to tell if one is within that margin. Signs are counted likewise. A percentage is null where the mean size is within the margin. Agreement between methods doesn't show that they're right.", "quantities": [{"quantity": "the monoclinic (P2₁/c) phase's energy over the polar phase's, in meV per formula unit", "methods_and_checks": ["DFT, from structures that the learned potential PET-MAD proposed. Each semilocal functional has its own relaxations, and any other method is a single point on those of r²SCAN+rVV10. The nearest checks against measurements follow, for r²SCAN+rVV10. The tetragonal phase's energy over the monoclinic's at 0 K, against the heats of that change in hot HfO2 and ZrO2: 28% too high on 2 values (mark 30%); the change is 98% off. This missed our marks. Whether the dopants with which one lab found a high remanent polarisation (Y, La, Sr, Ba, Nd, Sm and Er) favour polar over monoclinic HfO2, at 6.25%, more than those with a low one (Al, Ga, In, Mg, Co and Ni): 42 of 42 pairs go the right way. This met our marks. The order within either group wasn't tested. Which way HfO2's phases move with more Y, Sr, Ba, Mg or Ce, against experiment: 5 of 6 go the right way. This met our marks. The wrong one is Mg's."], "members": [{"member": "n = 0 (Hf32O64)", "r²SCAN+rVV10": -44.2, "r²SCAN": -61.7, "PBEsol": -60.8, "LDA": -49.6, "HSE06": -69.3, "RPA@r²SCAN": -45.1}, {"member": "n = 1 (Hf30LaNbO64)", "r²SCAN+rVV10": -34.0, "r²SCAN": -50.5, "PBEsol": -50.6, "LDA": -39.5, "HSE06": -58.0}, {"member": "n = 2 (Hf28La2Nb2O64)", "r²SCAN+rVV10": -22.5, "r²SCAN": -39.6, "PBEsol": -39.6, "LDA": -27.3, "HSE06": -47.8}, {"member": "n = 4 (Hf24La4Nb4O64)", "note": "The polar phase isn't kept in r²SCAN.", "r²SCAN+rVV10": 9.1, "PBEsol": -12.6, "LDA": -0.2, "HSE06": -23.0}], "agreement": {"margin": 2.0, "all methods": {"on_each_member's_sign": {"agree": 3, "disagree": 1}, "on_each_pair's_order": {"agree": 6, "disagree": 0}}, "PBEsol against r²SCAN+rVV10": {"on_each_member's_sign": {"agree": 3, "disagree": 1}, "on_each_pair's_order": {"agree": 6, "disagree": 0}, "mean_difference": -18.0, "mean_absolute_difference_as_percent_of_the_mean_size": 65.6, "mean_absolute_difference_in_changes_between_members_as_percent_of_their_mean_size": 9.2}, "LDA against r²SCAN+rVV10": {"on_each_member's_sign": {"agree": 3, "disagree": 0, "too_close_to_tell": 1}, "on_each_pair's_order": {"agree": 6, "disagree": 0}, "mean_difference": -6.25, "mean_absolute_difference_as_percent_of_the_mean_size": 22.8, "mean_absolute_difference_in_changes_between_members_as_percent_of_their_mean_size": 7.9}, "HSE06 against r²SCAN+rVV10": {"on_each_member's_sign": {"agree": 3, "disagree": 1}, "on_each_pair's_order": {"agree": 6, "disagree": 0}, "mean_difference": -26.6, "mean_absolute_difference_as_percent_of_the_mean_size": 97.0, "mean_absolute_difference_in_changes_between_members_as_percent_of_their_mean_size": 14.3}, "r²SCAN against r²SCAN+rVV10": {"on_each_member's_sign": {"agree": 3, "disagree": 0}, "on_each_pair's_order": {"agree": 3, "disagree": 0}, "mean_difference": -17.0, "mean_absolute_difference_as_percent_of_the_mean_size": 50.7, "mean_absolute_difference_in_changes_between_members_as_percent_of_their_mean_size": 4.6}}}, {"quantity": "the tetragonal (P4₂/nmc) phase's energy over the polar phase's, in meV per formula unit", "methods_and_checks": ["DFT, from structures that the learned potential PET-MAD proposed. Each semilocal functional has its own relaxations, and any other method is a single point on those of r²SCAN+rVV10. The nearest checks against measurements follow, for r²SCAN+rVV10. The tetragonal phase's energy over the monoclinic's at 0 K, against the heats of that change in hot HfO2 and ZrO2: 28% too high on 2 values (mark 30%); the change is 98% off. This missed our marks. Whether the dopants with which one lab found a high remanent polarisation (Y, La, Sr, Ba, Nd, Sm and Er) favour polar over monoclinic HfO2, at 6.25%, more than those with a low one (Al, Ga, In, Mg, Co and Ni): 42 of 42 pairs go the right way. This met our marks. The order within either group wasn't tested. Which way HfO2's phases move with more Y, Sr, Ba, Mg or Ce, against experiment: 5 of 6 go the right way. This met our marks. The wrong one is Mg's."], "members": [{"member": "n = 0 (Hf32O64)", "r²SCAN+rVV10": 81.3, "r²SCAN": 82.7, "PBEsol": 75.3, "LDA": 68.3, "HSE06": 77.2, "RPA@r²SCAN": 74.4}, {"member": "n = 1 (Hf30LaNbO64)", "note": "Its own record lists a doubt. The cell that is listed as tetragonal is so only on average. It has distorted with the cell's own period, and only 37% of the Hf and Zr that could have eight bonds keep them. An undistorted tetragonal phase would lie higher.", "r²SCAN": 58.7, "PBEsol": 55.1, "LDA": 56.5, "HSE06": 52.2}, {"member": "n = 2 (Hf28La2Nb2O64)", "note": "Its own record lists a doubt. The cell that is listed as tetragonal is so only on average. It has distorted with the cell's own period, and only 64% of the Hf and Zr that could have eight bonds keep them. An undistorted tetragonal phase would lie higher.", "r²SCAN+rVV10": 38.3, "r²SCAN": 37.5, "PBEsol": 34.8, "LDA": 31.1, "HSE06": 32.1}, {"member": "n = 4 (Hf24La4Nb4O64)", "note": "The polar phase isn't kept in r²SCAN. Its own record lists a doubt. Of the Hf and Zr that could have eight bonds in the tetragonal cell, fewer keep them in r²SCAN (33%) than in r²SCAN+rVV10 (71%). So that cell has distorted there, and part of the difference between the functionals is one of structure.", "r²SCAN+rVV10": -27.0, "PBEsol": -25.0, "LDA": -28.3, "HSE06": -32.8}]}, {"quantity": "the polar phase's gap, in eV", "methods_and_checks": ["DFT, from structures that the learned potential PET-MAD proposed. Each semilocal functional has its own relaxations, and any other method is a single point on those of r²SCAN+rVV10. The gap counts a defect's level. The nearest checks against measurements follow. The HSE06 gap, against a film of Hf0.5Zr0.5O2: 6% too high on 1 value (mark 10%). This met our marks."], "members": [{"member": "n = 0 (Hf32O64)", "r²SCAN+rVV10": 4.98, "r²SCAN": 4.98, "PBEsol": 4.38, "LDA": 4.37, "HSE06": 6.14, "G₀W₀@r²SCAN": 6.47}, {"member": "n = 1 (Hf30LaNbO64)", "r²SCAN+rVV10": 3.49, "r²SCAN": 3.5, "PBEsol": 3.09, "LDA": 3.09, "HSE06": 4.59}, {"member": "n = 2 (Hf28La2Nb2O64)", "r²SCAN+rVV10": 3.48, "r²SCAN": 3.49, "PBEsol": 3.08, "LDA": 3.09, "HSE06": 4.59}, {"member": "n = 4 (Hf24La4Nb4O64)", "note": "The polar phase isn't kept in r²SCAN.", "r²SCAN+rVV10": 3.41, "PBEsol": 3.02, "LDA": 2.98, "HSE06": 4.51}], "agreement": {"margin": 0.03, "all methods": {"on_each_member's_sign": {"agree": 4, "disagree": 0}, "on_each_pair's_order": {"agree": 5, "disagree": 0, "too_close_to_tell": 1}}, "PBEsol against r²SCAN+rVV10": {"on_each_member's_sign": {"agree": 4, "disagree": 0}, "on_each_pair's_order": {"agree": 5, "disagree": 0, "too_close_to_tell": 1}, "mean_difference": -0.448, "mean_absolute_difference_as_percent_of_the_mean_size": 11.7, "mean_absolute_difference_in_changes_between_members_as_percent_of_their_mean_size": 13.3}, "LDA against r²SCAN+rVV10": {"on_each_member's_sign": {"agree": 4, "disagree": 0}, "on_each_pair's_order": {"agree": 5, "disagree": 0, "too_close_to_tell": 1}, "mean_difference": -0.458, "mean_absolute_difference_as_percent_of_the_mean_size": 11.9, "mean_absolute_difference_in_changes_between_members_as_percent_of_their_mean_size": 14.6}, "HSE06 against r²SCAN+rVV10": {"on_each_member's_sign": {"agree": 4, "disagree": 0}, "on_each_pair's_order": {"agree": 5, "disagree": 0, "too_close_to_tell": 1}, "mean_difference": 1.12, "mean_absolute_difference_as_percent_of_the_mean_size": 29.1, "mean_absolute_difference_in_changes_between_members_as_percent_of_their_mean_size": 4.0}, "r²SCAN against r²SCAN+rVV10": {"on_each_member's_sign": {"agree": 3, "disagree": 0}, "on_each_pair's_order": {"agree": 2, "disagree": 0, "too_close_to_tell": 1}, "mean_difference": 0.00667, "mean_absolute_difference_as_percent_of_the_mean_size": 0.2, "mean_absolute_difference_in_changes_between_members_as_percent_of_their_mean_size": 0.7}}}, {"quantity": "the barrier to uniform reversal by the tetragonal structure, in meV per formula unit", "methods_and_checks": ["DFT, from structures that the learned potential PET-MAD proposed. Each semilocal functional has its own relaxations, and any other method is a single point on those of r²SCAN+rVV10. A barrier is its top over the starting state, so it leaves out the larger climb from any lower structure on the way. Barriers have no measured values. The nearest checks against measurements follow, for r²SCAN+rVV10. The steepest slope of a uniform reversal's energy against its polarisation, on the route where it's least, against the coercive fields along c of (111) HfO2 films with Ce, Y or Zr: 7.7 times as large on 5 values (mark 50%). This missed our marks. Films switch by nuclei and moving walls."], "members": [{"member": "n = 0 (Hf32O64)", "r²SCAN+rVV10": 85.6, "r²SCAN": 84.6, "PBEsol": 79.8, "LDA": 78.9, "HSE06": 80.2, "RPA@r²SCAN": 83.9}, {"member": "n = 1 (Hf30LaNbO64)", "r²SCAN+rVV10": 72.1, "r²SCAN": 72.4, "PBEsol": 66.9, "LDA": 67.3, "HSE06": 65.2}, {"member": "n = 2 (Hf28La2Nb2O64)", "r²SCAN+rVV10": 54.7, "r²SCAN": 51.8, "PBEsol": 50.8, "LDA": 48.8, "HSE06": 46.8}, {"member": "n = 4 (Hf24La4Nb4O64)", "note": "The polar phase isn't kept in r²SCAN.", "r²SCAN+rVV10": 27.7, "PBEsol": 26.2, "LDA": 28.4, "HSE06": 20.0}], "agreement": {"margin": 2.0, "all methods": {"on_each_member's_sign": {"agree": 4, "disagree": 0}, "on_each_pair's_order": {"agree": 6, "disagree": 0}}, "PBEsol against r²SCAN+rVV10": {"on_each_member's_sign": {"agree": 4, "disagree": 0}, "on_each_pair's_order": {"agree": 6, "disagree": 0}, "mean_difference": -4.1, "mean_absolute_difference_as_percent_of_the_mean_size": 6.8, "mean_absolute_difference_in_changes_between_members_as_percent_of_their_mean_size": 7.4}, "LDA against r²SCAN+rVV10": {"on_each_member's_sign": {"agree": 4, "disagree": 0}, "on_each_pair's_order": {"agree": 6, "disagree": 0}, "mean_difference": -4.17, "mean_absolute_difference_as_percent_of_the_mean_size": 7.5, "mean_absolute_difference_in_changes_between_members_as_percent_of_their_mean_size": 12.2}, "HSE06 against r²SCAN+rVV10": {"on_each_member's_sign": {"agree": 4, "disagree": 0}, "on_each_pair's_order": {"agree": 6, "disagree": 0}, "mean_difference": -6.97, "mean_absolute_difference_as_percent_of_the_mean_size": 11.6, "mean_absolute_difference_in_changes_between_members_as_percent_of_their_mean_size": 4.3}, "r²SCAN against r²SCAN+rVV10": {"on_each_member's_sign": {"agree": 3, "disagree": 0}, "on_each_pair's_order": {"agree": 3, "disagree": 0}, "mean_difference": -1.2, "mean_absolute_difference_as_percent_of_the_mean_size": 2.0, "mean_absolute_difference_in_changes_between_members_as_percent_of_their_mean_size": 10.4}}}, {"quantity": "the barrier to uniform reversal across the cation planes, in meV per formula unit", "methods_and_checks": ["DFT, from structures that the learned potential PET-MAD proposed. Each semilocal functional has its own relaxations, and any other method is a single point on those of r²SCAN+rVV10. A barrier is its top over the starting state, so it leaves out the larger climb from any lower structure on the way. Barriers have no measured values. The nearest checks against measurements follow, for r²SCAN+rVV10. The steepest slope of a uniform reversal's energy against its polarisation, on the route where it's least, against the coercive fields along c of (111) HfO2 films with Ce, Y or Zr: 7.7 times as large on 5 values (mark 50%). This missed our marks. Films switch by nuclei and moving walls."], "members": [{"member": "n = 0 (Hf32O64)", "r²SCAN+rVV10": 167.7, "r²SCAN": 182.0, "PBEsol": 170.5, "LDA": 166.2, "HSE06": 200.1, "RPA@r²SCAN": 180.2}, {"member": "n = 1 (Hf30LaNbO64)", "r²SCAN+rVV10": 158.3, "r²SCAN": 171.5, "PBEsol": 158.9, "LDA": 154.7, "HSE06": 187.7}, {"member": "n = 2 (Hf28La2Nb2O64)", "r²SCAN+rVV10": 146.6, "r²SCAN": 158.6, "PBEsol": 147.3, "LDA": 145.2, "HSE06": 174.2}, {"member": "n = 4 (Hf24La4Nb4O64)", "note": "The polar phase isn't kept in r²SCAN.", "r²SCAN+rVV10": 120.3, "PBEsol": 121.6, "LDA": 121.9, "HSE06": 142.6}], "agreement": {"margin": 2.0, "all methods": {"on_each_member's_sign": {"agree": 4, "disagree": 0}, "on_each_pair's_order": {"agree": 6, "disagree": 0}}, "PBEsol against r²SCAN+rVV10": {"on_each_member's_sign": {"agree": 4, "disagree": 0}, "on_each_pair's_order": {"agree": 6, "disagree": 0}, "mean_difference": 1.35, "mean_absolute_difference_as_percent_of_the_mean_size": 0.9, "mean_absolute_difference_in_changes_between_members_as_percent_of_their_mean_size": 4.7}, "LDA against r²SCAN+rVV10": {"on_each_member's_sign": {"agree": 4, "disagree": 0}, "on_each_pair's_order": {"agree": 6, "disagree": 0}, "mean_difference": -1.23, "mean_absolute_difference_as_percent_of_the_mean_size": 1.4, "mean_absolute_difference_in_changes_between_members_as_percent_of_their_mean_size": 10.2}, "HSE06 against r²SCAN+rVV10": {"on_each_member's_sign": {"agree": 4, "disagree": 0}, "on_each_pair's_order": {"agree": 6, "disagree": 0}, "mean_difference": 27.9, "mean_absolute_difference_as_percent_of_the_mean_size": 18.8, "mean_absolute_difference_in_changes_between_members_as_percent_of_their_mean_size": 20.9}, "r²SCAN against r²SCAN+rVV10": {"on_each_member's_sign": {"agree": 3, "disagree": 0}, "on_each_pair's_order": {"agree": 3, "disagree": 0}, "mean_difference": 13.2, "mean_absolute_difference_as_percent_of_the_mean_size": 8.4, "mean_absolute_difference_in_changes_between_members_as_percent_of_their_mean_size": 10.9}}}, {"quantity": "the barrier on the lowest free path found, in meV per formula unit", "methods_and_checks": ["DFT, from structures that the learned potential PET-MAD proposed. Each semilocal functional has its own relaxations, and any other method is a single point on those of r²SCAN+rVV10. A barrier is its top over the starting state, so it leaves out the larger climb from any lower structure on the way. On a free path the rows of atoms needn't reverse in step, so its barrier depends on the cell's size. The main method is r²SCAN+rVV10. The other methods have only the saddle that is highest in the main one. Barriers have no measured values. The nearest checks against measurements follow, for r²SCAN+rVV10. The steepest slope of a uniform reversal's energy against its polarisation, on the route where it's least, against the coercive fields along c of (111) HfO2 films with Ce, Y or Zr: 7.7 times as large on 5 values (mark 50%). This missed our marks. Films switch by nuclei and moving walls."], "members": [{"member": "n = 0 (Hf32O64)", "r²SCAN+rVV10": 60.9, "r²SCAN": 65.4, "PBEsol": 60.0, "LDA": 59.7}, {"member": "n = 1 (Hf30LaNbO64)", "r²SCAN+rVV10": 58.4, "PBEsol": 57.5, "LDA": 57.7}, {"member": "n = 2 (Hf28La2Nb2O64)", "r²SCAN+rVV10": 43.5, "r²SCAN": 41.0, "PBEsol": 40.4, "LDA": 40.9}, {"member": "n = 4 (Hf24La4Nb4O64)", "note": "The polar phase isn't kept in r²SCAN. Its own record lists a doubt. In LDA no saddle was found near the free path's top, so it has no value there. The structure found as the free path's top lies no higher than an end of its path in HSE06 (-14.7 meV per formula unit), so it's no top there, and isn't given as a barrier.", "r²SCAN+rVV10": 4.0, "PBEsol": 5.1}]}, {"quantity": "the polarisation that reverses by the tetragonal structure, in μC/cm²", "methods_and_checks": ["DFT, from structures that the learned potential PET-MAD proposed. Each semilocal functional has its own relaxations, and any other method is a single point on those of r²SCAN+rVV10. The nearest checks against measurements follow, for r²SCAN+rVV10. The polarisation by the tetragonal route, against spontaneous ones inferred from Y-doped HfO2 films: 12% off on 3 values (mark 20%). This met our marks. That polarisation, against √3 times the remanent one of (111) HfO2 films with Ce, Y or Zr: 2.1 times as large on 5 values (mark 20%); the changes are 46% off; 2 of 2 go the right way. This missed our marks. A remanent value counts only the part of a film that is polar and switches."], "members": [{"member": "n = 0 (Hf32O64)", "r²SCAN+rVV10": 53.9, "r²SCAN": 52.2, "PBEsol": 54.4, "LDA": 56.9}, {"member": "n = 1 (Hf30LaNbO64)", "r²SCAN+rVV10": 53.3, "r²SCAN": 51.0, "PBEsol": 53.5, "LDA": 56.1}, {"member": "n = 2 (Hf28La2Nb2O64)", "r²SCAN+rVV10": 52.3, "r²SCAN": 49.9, "PBEsol": 52.3, "LDA": 54.9}, {"member": "n = 4 (Hf24La4Nb4O64)", "note": "The polar phase isn't kept in r²SCAN.", "r²SCAN+rVV10": 50.4, "PBEsol": 50.1, "LDA": 53.5}], "agreement": {"margin": 0.3, "all methods": {"on_each_member's_sign": {"agree": 4, "disagree": 0}, "on_each_pair's_order": {"agree": 6, "disagree": 0}}, "PBEsol against r²SCAN+rVV10": {"on_each_member's_sign": {"agree": 4, "disagree": 0}, "on_each_pair's_order": {"agree": 6, "disagree": 0}, "mean_difference": 0.1, "mean_absolute_difference_as_percent_of_the_mean_size": 0.5, "mean_absolute_difference_in_changes_between_members_as_percent_of_their_mean_size": 22.6}, "LDA against r²SCAN+rVV10": {"on_each_member's_sign": {"agree": 4, "disagree": 0}, "on_each_pair's_order": {"agree": 6, "disagree": 0}, "mean_difference": 2.88, "mean_absolute_difference_as_percent_of_the_mean_size": 5.5, "mean_absolute_difference_in_changes_between_members_as_percent_of_their_mean_size": 14.8}, "r²SCAN against r²SCAN+rVV10": {"on_each_member's_sign": {"agree": 3, "disagree": 0}, "on_each_pair's_order": {"agree": 3, "disagree": 0}, "mean_difference": -2.13, "mean_absolute_difference_as_percent_of_the_mean_size": 4.0, "mean_absolute_difference_in_changes_between_members_as_percent_of_their_mean_size": 43.8}}}, {"quantity": "the polarisation that reverses across the cation planes, in μC/cm²", "methods_and_checks": ["DFT, from structures that the learned potential PET-MAD proposed. Each semilocal functional has its own relaxations, and any other method is a single point on those of r²SCAN+rVV10. The nearest checks against measurements follow, for r²SCAN+rVV10. The polarisation by the tetragonal route, against spontaneous ones inferred from Y-doped HfO2 films: 12% off on 3 values (mark 20%). This met our marks. That polarisation, against √3 times the remanent one of (111) HfO2 films with Ce, Y or Zr: 2.1 times as large on 5 values (mark 20%); the changes are 46% off; 2 of 2 go the right way. This missed our marks. A remanent value counts only the part of a film that is polar and switches."], "members": [{"member": "n = 0 (Hf32O64)", "r²SCAN+rVV10": 68.2, "r²SCAN": 69.3, "LDA": 67.4}, {"member": "n = 1 (Hf30LaNbO64)", "r²SCAN+rVV10": 67.9, "r²SCAN": 69.5, "PBEsol": 67.9, "LDA": 67.4}, {"member": "n = 2 (Hf28La2Nb2O64)", "r²SCAN+rVV10": 68.0, "r²SCAN": 69.7, "PBEsol": 68.1}, {"member": "n = 4 (Hf24La4Nb4O64)", "note": "The polar phase isn't kept in r²SCAN.", "r²SCAN+rVV10": 68.9, "PBEsol": 69.8, "LDA": 68.4}]}]}